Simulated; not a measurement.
{"formula": "Ti(NO3)4", "space_group": "P2_1/c", "property": "relaxed structure and formation energy", "method": {"name": "r²SCAN+rVV10", "program": "dft", "known_error": "On crystals of molecules or chains in our tests, it missed measured formation enthalpies by 0.07 eV per atom and volumes by 3% on average."}, "notes": ["A learned potential took the relaxation's first steps, and DFT finished it. No distortion of lower symmetry was looked for, except any that an order of spins or orbitals brings, so the crystal may be unstable against one.", "The hull is built from a list of measured and predicted phases of these elements, in the same method. Most of those were relaxed by a learned potential and then loosely by DFT, which in a few left the potential's cell as it was.", "In our tests the cohesive energies of 22 transition metals missed by 0.4 eV per atom on average, and a compound carries its elements' errors in proportion.", "The cohesive energy is relative to free atoms, and not to free molecules.", "A label such as N1 counts that element's sites, in the structure's order.", "Our list of phases has no other structure of this formula, so none was compared.", "In a wide-gap oxide of Ti, V, Nb, Ta, Mo or W, the gap in r²SCAN+rVV10 is typically 0 to 15% below the measured edge of absorption, by our tests."], "structure": {"cell": {"a": 7.606, "b": 13.231, "c": 10.017, "beta": 124.67}, "sites": [["Ti", "4e", 0.1763, 0.1717, 0.4583], ["N", "4e", 0.0087, 0.5496, 0.2742], ["N", "4e", 0.142, 0.7448, 0.0623], ["N", "4e", 0.4017, 0.1734, 0.0308], ["N", "4e", 0.4908, 0.0648, 0.6583], ["O", "4e", 0.012, 0.6821, 0.9523], ["O", "4e", 0.0156, 0.0372, 0.3637], ["O", "4e", 0.0926, 0.7375, 0.6648], ["O", "4e", 0.0764, 0.1332, 0.2238], ["O", "4e", 0.0968, 0.0083, 0.8836], ["O", "4e", 0.2891, 0.7171, 0.5705], ["O", "4e", 0.3022, 0.2155, 0.8909], ["O", "4e", 0.334, 0.0835, 0.6684], ["O", "4e", 0.3534, 0.2154, 0.1232], ["O", "4e", 0.3566, 0.5163, 0.7465], ["O", "4e", 0.4637, 0.1061, 0.5299], ["O", "4e", 0.4749, 0.6057, 0.4268]], "relaxed_in": "r²SCAN+rVV10", "before_relaxation": {"source": "a measured one from the Crystallography Open Database", "space_group": "P2_1/c", "cell": {"a": 7.8, "b": 13.57, "c": 10.34, "beta": 125}, "sites": [["Ti", "4e", 0.1809, 0.1711, 0.4617], ["N", "4e", 0.0036, 0.5538, 0.2662], ["N", "4e", 0.1332, 0.7419, 0.0597], ["N", "4e", 0.3968, 0.1771, 0.0285], ["N", "4e", 0.487, 0.0665, 0.6564], ["O", "4e", 0.0021, 0.6811, 0.9515], ["O", "4e", 0.0178, 0.0422, 0.3672], ["O", "4e", 0.0827, 0.7413, 0.6576], ["O", "4e", 0.0845, 0.1339, 0.2348], ["O", "4e", 0.0919, 0.0019, 0.8733], ["O", "4e", 0.2777, 0.7227, 0.5671], ["O", "4e", 0.3015, 0.2205, 0.8942], ["O", "4e", 0.3334, 0.0862, 0.6661], ["O", "4e", 0.3534, 0.2182, 0.12], ["O", "4e", 0.3644, 0.5189, 0.7502], ["O", "4e", 0.4613, 0.1056, 0.5316], ["O", "4e", 0.4867, 0.6103, 0.4335]]}}, "values": {"formation_energy_eV_per_atom": -0.807, "energy_above_hull_meV_per_atom": 0, "cohesive_energy_eV_per_atom": 4.24, "band_gap_eV": 3.32, "gap_is_direct": false, "least_direct_gap_eV": 3.34, "density_g_per_cm3": 2.37, "volume_Å3_per_atom": 12.19, "magnetic_order": "none", "dimensions_of_bonding": 0, "is_polar": false, "nearest_neighbours_Å": {"N–O": 1.18, "Ti–O": 2.06}, "neighbours": {"Ti": "8 O at 2.06 to 2.09 Å", "N1, N2, N3 and N4": "3 O at 1.18 to 1.30 Å", "O1, O2, O3, O4, O7, O8, O9 and O11": "1 N at 1.28 to 1.30 Å and 1 Ti at 2.06 to 2.09 Å (N–O–Ti 93 to 94°)", "O5, O6, O10 and O12": "1 N at 1.18 to 1.19 Å"}, "lowest_mixture_of_other_formulas": [{"formula": "N2O4", "space_group": "Im-3", "share_of_atoms": 0.706, "formation_energy_eV_per_atom": -0.233, "structure_is_from": "the Materials Project"}, {"formula": "TiO2", "space_group": "Pbcn", "share_of_atoms": 0.176, "formation_energy_eV_per_atom": -3.38, "structure_is_from": "the Materials Project"}, {"formula": "O2", "space_group": "P4_2/mnm", "share_of_atoms": 0.118, "formation_energy_eV_per_atom": -0.069, "structure_is_from": "the Materials Project"}], "energy_above_that_mixture_meV_per_atom": -38}, "measured": ["Measured at an unlisted temperature: a = 7.800 Å, b = 13.570 Å, c = 10.340 Å and β = 125.00° (Journal of the Chemical Society A: Inorganic, Physical, Theoretical, page 1496, 1966; COD 1537326). The relaxed volume is 7.5% smaller. In the measured cell, the relaxed fractional coordinates put every atom within 0.13 Å of its measured place.", "Measured: density 2.16 g/cm³.", "Measured: volume 13.18 Å³/atom (diffraction)."], "notes_on_the_results": {"notes": ["Its volume ends 8% smaller than in the measured structure from which it began. The calculation leaves out thermal and zero-point expansion.", "The strongest bonds, judged by their lengths, form separate TiN₄O₁₂ groups, and the shortest contact between those is N–O at 2.80 Å.", "The formation energy is relative to ω-Ti (lower in r²SCAN+rVV10 than its usual form), N₂ molecules and O₂ molecules.", "The TiO₂ in the mixture lies 9 meV per atom below its usual form, which is in space group P4_2/mnm (COD 9001681).", "The relaxed crystal is itself among the listed phases, one from the Materials Project, and the Materials Project or the COD lists a sample in its space group.", "No moments survive from a start with parallel spins.", "The band gap is indirect, from a point near k = (0.14, 0.13, 0.28) to a point near k = (0.38, 0, −0.44). The least direct gap lies at Γ. Here k is in the reciprocal axes of the conventional cell."]}, "run_times": {"relaxation_and_ground_state": ["The learned potential PET-MAD, first guess at the structure, which DFT may not use (68 atoms): 42 s on 4 vCPUs (AMD EPYC).", "r²SCAN+rVV10 single point (68 atoms, 12 k-points, spin-polarised): 4.1 min on 16 vCPUs (Intel Xeon).", "r²SCAN+rVV10 relaxation, 2 runs (68 atoms): 1.8 min (48 k-points, 2 steps) and 6.6 min (12 k-points, 17 steps) on 16 vCPUs (Intel Xeon).", "r²SCAN+rVV10 single point with band energies, 2 runs (68 atoms, 12 k-points): 61 s (bands at 50 k-points) and 91 s (bands at 32 k-points) on 16 vCPUs (Intel Xeon).", "Together these used 4.0 vCPU-hours."]}}